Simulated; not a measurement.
{"formula": "La8FeCu2", "space_group": "C2/m", "property": "a calculation that gave no result", "of": {"calculation": "a calculation of field gradients", "settings": {"element": "Cu", "spin_orbit": false}}, "method": {"name": "a calculation of field gradients, for the crystal as relaxed in r²SCAN", "program": "dft"}, "notes": ["The remaining notes are on the crystal's structure and ground state.", "r²SCAN puts the magnetic metals Cr, Fe and Co too low in energy beside many of their compounds, so one that has been made can seem unstable, most of all where that element is among its competing phases.", "r²SCAN can give a metal moments that are too large, or that the real one lacks, and can choose the wrong order."], "caution": "The crystal's structure or ground state is in some doubt; see the notes after the results.", "structure": {"cell": {"a": 19.327, "b": 4.015, "c": 8.86, "beta": 91.76}, "sites": [["La", "4i", 0.0949, 0, 0.4968], ["La", "4i", 0.1485, 0, 0.9923], ["La", "4i", 0.2659, 0, 0.6719], ["La", "4i", 0.4999, 0, 0.7984], ["Fe", "2a", 0, 0, 0], ["Cu", "4i", 0.3401, 0, 0.2788]], "relaxed_in": "r²SCAN", "starting_structure": "a calculated one from the Alexandria database"}, "ground_state": {"method": "r²SCAN", "program": "dft", "energy_above_hull_meV_per_atom": 116, "magnetic_order": "antiferromagnetic"}, "notes_on_the_results": {"notes": ["The electrons settled in another state when they were calculated again.", "The remaining notes are on the crystal's structure and ground state.", "In its magnetic order, a distortion shifts atoms by up to 0.02 Å, which is averaged out in the structure that is given."]}, "run_times": {"this_calculation": ["r²SCAN single point with electric field gradients, 3 runs (22 atoms, spin-polarised): from 13 min (144 k-points) to 19 min (280 k-points) on 32 vCPUs (Intel Xeon), summing to 46 min.", "r²SCAN single point with electric field gradients (22 atoms, 144 k-points, spin-polarised): 26 min on 16 vCPUs (Intel Xeon).", "Together these used 31 vCPU-hours."]}}